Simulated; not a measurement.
{"formula": "Nb6V3Ni3C2", "space_group": "Imm2", "property": "orbital make-up of the electronic states", "method": {"name": "r²SCAN, with Löwdin's projections of the states", "program": "our DFT code", "known_error": "In our tests on 61 crystals, our DFT code and VASP agreed within 0.05 eV on a centre and 1 point on a share nine times in ten, but another choice of orbitals often changes a share by 10 to 60% of itself, and typically moves a centre by 0.1 eV, or by 0.3 for an early metal's d and 0.7 for a metal's p."}, "notes": ["Our DFT code projects the states on free atoms' orbitals, made orthogonal by Löwdin's method, and our own script averages over energy, so counts and shares are approximate.", "A shell's centre is the mean energy of the middle 80% of its filled states, over all its element's atoms, and its marks are the means around their 10% and 90% points. Its count includes its share of the bonds, so a formally empty shell has one too.", "Energies are from the Fermi level, and states are counted down to −12 eV, or −17 for Nb 4d, V 3d and C 2p. A shell may have gaps between its marks, so its centre is a mean and needn't be a level. Weight in a distant band can pull a mark far out, and the centre too.", "Densities of states are of both spins, and are converged to about 5%, except beside narrow peaks and in dips. Those at the Fermi level are averaged over about 0.1 eV, so beside a steep edge they take in its tail.", "The rest of the states lies in shells that aren't named, such as most elements' outer s, or in no orbital, as between the atoms. Most metals' empty p shells aren't projected on, so their neighbours' counts and shares take in part of that weight."], "values": {"filled_shells": {"Nb 4d": {"electrons_per_atom": 4.2, "centre_eV": -2.49, "lower_mark_eV": -5.8, "upper_mark_eV": -0.5}, "V 3d": {"electrons_per_atom": 3.9, "centre_eV": -1.77, "lower_mark_eV": -3.7, "upper_mark_eV": -0.4}, "Ni 3d": {"electrons_per_atom": 8.7, "centre_eV": -2.44, "lower_mark_eV": -3.6, "upper_mark_eV": -0.9}, "C 2p": {"electrons_per_atom": 3.2, "centre_eV": -4.17, "lower_mark_eV": -5.7, "upper_mark_eV": -2.1}}, "states_at_the_fermi_level_per_eV_per_atom": 0.6, "mean_states_per_eV_per_atom_in_ranges_from_the_fermi_level": {"−1.5 to 0 eV": 0.94, "−0.3 to 0 eV": 0.77, "0 to 0.3 eV": 0.66, "0 to 1.5 eV": 0.76}, "shares_at_the_fermi_level_percent": {"Nb 4d": 44, "V 3d": 26, "Ni 3d": 20, "C 2p": 2, "the rest": 9}, "states_at_the_fermi_level_per_eV_per_atom_of_its_element": {"Nb 4d": 0.61, "V 3d": 0.72, "Ni 3d": 0.56, "C 2p": 0.067}}, "structure": {"cell": {"a": 8.131, "b": 8.15, "c": 11.531}, "sites": [["Nb", "2a", 0, 0, 0], ["Nb", "2a", 0, 0, 0.379], ["Nb", "2b", 0, 0.5, 0.1314], ["Nb", "2b", 0, 0.5, 0.7489], ["Nb", "8e", 0.1907, 0.1901, 0.1846], ["Nb", "8e", 0.1904, 0.3109, 0.9346], ["V", "4c", 0.2404, 0, 0.8126], ["V", "4d", 0, 0.2516, 0.5661], ["V", "4d", 0, 0.3381, 0.3549], ["Ni", "4c", 0.1569, 0, 0.6075], ["Ni", "4c", 0.3469, 0, 0.0138], ["Ni", "4d", 0, 0.1533, 0.7609], ["C", "4c", 0.2486, 0, 0.309], ["C", "4d", 0, 0.2494, 0.0607]], "relaxed_in": "r²SCAN", "starting_structure": "a calculated one from the Materials Project"}, "ground_state": {"method": "r²SCAN", "program": "our DFT code", "energy_above_hull_meV_per_atom": 0, "magnetic_order": "none"}, "notes_on_the_results": {"notes": ["Within 1.5 eV of the Fermi level the density of states, per eV and atom and averaged over about 0.1 eV, is highest (1.12) at −0.30 eV. Within 1.5 eV of the Fermi level it is lowest (0.59) at −0.05 eV."]}, "run_times": {"this_property": ["Our DFT code, r²SCAN single point with density of states (28 atoms, 6×6×6 k-mesh, 12×12×12 k-mesh for the density of states): 6.1 min on 16 vCPUs (AMD EPYC)."]}}